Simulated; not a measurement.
{"formula": "CeCl2F2", "space_group": "Cmmm", "property": "effective masses", "method": {"name": "r²SCAN+rVV10 without spin–orbit coupling or phonons, as the bare bands' conductivity masses, averaged over each edge's carriers at 300 K", "program": "The DFT code and BoltzTraP2 26.3.1"}, "notes": ["The layers lie in the ac plane.", "A carrier's mass is the harmonic mean over directions.", "The distance to the next band is the least at one k-point, among the states within 0.1 eV of the edge.", "Values are capped at 50 mₑ. A heavier mass is only rough, and the interpolation's noise can make it far too light.", "Coordinates of k are in the reciprocal axes of the conventional cell.", "The remaining notes are on the crystal's structure and ground state.", "The gap of a halide in r²SCAN+rVV10 is typically 25 to 35% too narrow, by our tests."], "caution": "Some of these results are doubtful; see the notes after them.", "values": {"electron_mass_mₑ": 13, "electron_masses_by_direction_mₑ": {"along a": 8.1, "along c": 11, "along b": "over 50"}, "electron_mass_within_layers_mₑ": 9.2, "electron_density_of_states_mass_mₑ": 35, "effective_density_of_conduction_states_at_300_K_per_cm3": 5.3e+21, "conduction_bottom_at": "near k = (0.4, 0, 0.48)", "distance_to_the_next_conduction_band_eV": 0.0, "hole_mass_mₑ": 1.8, "hole_masses_by_direction_mₑ": {"along c": 1.1, "along a": 2.3, "along b": 3.8}, "hole_mass_within_layers_mₑ": 1.4, "hole_density_of_states_mass_mₑ": 2.0, "effective_density_of_valence_states_at_300_K_per_cm3": 7e+19, "valence_top_at": "Γ", "distance_to_the_next_valence_band_eV": 0.1}, "structure": {"cell": {"a": 4.551, "b": 11.426, "c": 3.824}, "sites": [["Ce", "2a", 0, 0, 0], ["Cl", "4i", 0, 0.3621, 0], ["F", "4j", 0, 0.1065, 0.5]], "relaxed_in": "r²SCAN+rVV10", "starting_structure": "a calculated one from the Alexandria database"}, "ground_state": {"method": "r²SCAN+rVV10", "program": "dft", "energy_above_hull_meV_per_atom": 76, "magnetic_order": "none"}, "notes_on_the_results": {"notes": ["Electrons, whose edge lies at a point near k = (0.4, 0, 0.48): 8.06 mₑ along a, 10.6 along c and over 90 along b, with a harmonic mean of 13.1. Within the layers the mass runs from 8.06 mₑ along a to 10.6 along c, with a harmonic mean of 9.15. Their density-of-states mass, with all bands and valleys, is 35.4 mₑ. At the edge's own wavevector, the next band lies 0.01 eV higher. Among the states within 0.1 eV of the edge, that vertical distance falls to zero.", "The gap of these bands, 1.10 eV, is well under HSE06's with spin–orbit coupling, 2.04, so their edges may be other states than the real ones, or have other shapes.", "The conduction band may be cerium's 4f, which r²SCAN misplaces."], "on_the_method": {"known_error": "We have no test on bands as narrow as its electrons', whose masses depend strongly on the functional, and whose real carriers often hop as small polarons."}}, "run_times": {"this_property": ["r²SCAN+rVV10 single point with band energies, 4 runs (5 atoms, 90 k-points): from 8 s (bands at 1 k-point) to 14 s (bands at 258 k-points) on 4 vCPUs (Intel Xeon), summing to 46 s.", "r²SCAN+rVV10 single point with band energies, 2 runs (5 atoms, 90 k-points, bands at 320 k-points): 6 to 7 s each on 16 vCPUs (Intel Xeon).", "BoltzTraP2, band interpolation and Boltzmann transport (5 atoms, 9 bands, 606 irreducible k-points): 12 s on 4 vCPUs (Intel Xeon).", "Together these used 7.3 vCPU-minutes."]}}